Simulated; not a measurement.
{"formula": "Zn2PN3", "space_group": "Cmc2_1", "property": "the band gap as a Kohn–Sham gap plus an explicit derivative discontinuity", "method": {"name": "the GLLB-SC potential, starting from the crystal as relaxed in r²SCAN", "program": "GPAW 26.7.0", "run_in": "GLLB-SC", "in_general": "Kuisma and colleagues' potential (2010) models exact exchange, and jumps when an electron is added. It runs self-consistently on the ground state's structure, in any antiferromagnetic order, without spin–orbit coupling. Against measured gaps (Tran and Blaha's list, 2017), at measured cells, ours err by 0.35 eV without bias for 29 common s–p semiconductors. They average 0.8 eV too high for 19 wide-gap insulators, and 0.9 too low for four copper(I) compounds. GPAW gives the levels and the discontinuity, and our own scripts find the band edges. Any check in JDFTx uses pseudopotentials from an atomic solver of our own, since it can't read GPAW's files."}, "values": {"band_gap_in_GLLB-SC_in_eV": 4.23, "excess_of_the_least_direct_gap_over_the_band_gap_in_GLLB-SC_in_eV": 0.65}, "structure": {"cell": {"a": 9.329, "b": 5.448, "c": 4.931}, "sites": [["Zn", "8b", 0.165, 0.1593, 0], ["P", "4a", 0, 0.3401, 0.4871], ["N", "4a", 0, 0.3811, 0.8335], ["N", "8b", 0.1445, 0.1958, 0.4043]], "relaxed_in": "r²SCAN", "starting_structure": "a calculated one from the Materials Project"}, "notes_on_the_results": {"notes": ["Band gap in GLLB-SC, by GPAW, on the structure that r²SCAN gave: 4.23 eV, indirect, from a point near k = (0, 0.67, 0) to Γ. The least direct gap is 4.88 eV, at Γ. Here k is in the reciprocal axes of the conventional cell.", "The Kohn–Sham levels lie 3.05 eV apart, and the derivative discontinuity raises the empty ones by 1.18 eV.", "Band gap in r²SCAN itself, by our DFT code in the ground state: 3.12 eV, indirect, from a point near k = (1, 0.32, 0) to Γ."]}, "run_times": {"this_calculation": ["GPAW, GLLB-SC ground state and band-edge search (12 atoms, 72 k-points): 93 s on 16 vCPUs (Intel Xeon)."]}}